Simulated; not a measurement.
{"formula": "CaAgScS3", "space_group": "P2_1/m", "property": "lattice thermal conductivity", "of": {"temperature_K": 300}, "method": {"name": "the phonons' Boltzmann equation with three-phonon, four-phonon and isotope scattering, and wave-like tunnelling between branches, on forces from r²SCAN", "program": "The DFT code, phono3py 4.13 and FourPhonon 1.3, with our own scripts for the force constants", "known_error": "In our tests near 300 K, some in PBEsol, crystals that were too anharmonic for this method or had imaginary modes came out at 0.3 to 4 times the measured value."}, "notes": ["The crystal is taken as perfectly ordered, and any mixing of its elements on one kind of site, as in a solid solution, would usually lower the conductivity, and greatly if their masses differ widely.", "An element's sites are numbered in the order in which the structure lists them.", "Wavevectors q are in the reciprocal axes of the conventional cell.", "The remaining notes are on the crystal's structure and ground state.", "r²SCAN puts Cu's and Ag's filled d levels too high, so such a compound's gap is typically 0.6 to 1.1 eV too narrow, and can close."], "caution": "Some of these results are doubtful; see the notes after them.", "values": {"conductivity_W_per_m_K": null}, "structure": {"cell": {"a": 7.275, "b": 3.821, "c": 9.247, "beta": 106.5}, "sites": [["Ag", "2e", 0.112, 0.25, 0.0909], ["Ca", "2e", 0.26, 0.25, 0.7899], ["Sc", "2e", 0.6886, 0.25, 0.6536], ["S", "2e", 0.0659, 0.25, 0.3445], ["S", "2e", 0.567, 0.25, 0.3654], ["S", "2e", 0.6905, 0.25, 0.9583]], "relaxed_in": "r²SCAN", "starting_structure": "a calculated one from the Open Quantum Materials Database"}, "ground_state": {"method": "r²SCAN", "program": "dft", "energy_above_hull_meV_per_atom": 80, "magnetic_order": "none"}, "notes_on_the_results": {"notes": ["The conductivity isn't settled, since at 300 K the calculated widths of its phonons are on average 12.5% of their frequencies, and we trust this perturbation theory only up to 8%. The fitted force constants give no imaginary phonon.", "The solution itself came to 0.74 W/(m K), as a mean over directions. That and the figures below may be far off, and count as no values. In our tests, crystals that were too anharmonic mostly came out at 0.4 to 0.9 times their measured conductivities, but CuI at 4 times. The force constants were fitted to the forces in 118 randomly displaced supercells, with Born charges found by perturbation theory with r²SCAN.", "By direction, the solution came to 0.64 W/(m K) along a, 1.02 along b and 0.53 along c, and its principal values are 0.52, 0.67 and 1.02. The lowest lies 9° from c.", "The heat capacity is 1.87 MJ/(m³ K). In displacements as large as classical thermal motion's, the cubic forces are 20% of the harmonic ones. The strongest bonds set that figure, which says little of a loosely held atom. Over all the modes, most of which carry little heat, the phonons' widths are on average 12.5% of their frequencies. Four-phonon collisions make 29% of the scattering of those that carry the heat.", "Half of the heat is carried by phonons below 66 cm⁻¹, and nine tenths below 258, in a spectrum that reaches 349. Half is carried by free paths of over 1.3 nm, in modes that hold 2.1% of the heat capacity. Half is carried by phonons that are faster than 2.0 km/s, and half by those that live longer than 0.73 ps. These medians follow whichever modes still carry the heat, so more scattering can raise them.", "By frequency, in steps of 50 cm⁻¹ from zero, the shares of the heat are 46, 12, 14, 10, 7, 5 and 6%. By branch, counted from the lowest at each wavevector, the first 6 carry 19, 21, 8, 2, 3 and 3%, and the other 30 together 45%.", "These are the 8 modes with the largest shares of the heat on this mesh of 735 wavevectors, each with its number of equivalent wavevectors, its frequency, speed and lifetime, and their joint share: branch 1 at q = (1/7, 0, 0), ×2, 19 cm⁻¹, 2.7 km/s, 31 ps, 5.0%; branch 2 at q = (0, 0, 1/7), ×2, 16 cm⁻¹, 3.0 km/s, 23 ps, 3.5%; branch 1 at q = (0, 0, 1/7), ×2, 13 cm⁻¹, 3.0 km/s, 22 ps, 3.3%; branch 2 at q = (1/7, 1/15, 0), ×4, 25 cm⁻¹, 2.6 km/s, 10 ps, 2.6%; branch 2 at q = (1/7, 0, 0), ×2, 20 cm⁻¹, 2.8 km/s, 12 ps, 2.2%; branch 2 at q = (0, 1/15, 0), ×2, 18 cm⁻¹, 3.0 km/s, 11 ps, 2.0%; branch 3 at q = (0, 1/15, 0), ×2, 32 cm⁻¹, 4.9 km/s, 3.4 ps, 1.6%; branch 2 at q = (1/7, 0, −1/7), ×2, 21 cm⁻¹, 2.7 km/s, 9.4 ps, 1.5%. The modes nearest Γ also stand for the longer waves that the mesh misses, so their shares, and those of the lowest frequencies, depend on the mesh. The four-phonon rates are sampled at random, so the lifetime and share of a mode that is scattered mostly that way can be far off.", "It would be 32% higher without four-phonon scattering, the same with one isotope of each element, and 1% higher by relaxation times. Tunnelling between modes gives 45% of it, or 0.33 W/(m K), which is left out of the shares of the heat above. Our own correction for the longest sound waves, which phono3py's mesh samples poorly, gives 7% of the conductivity. In grains of 100 nm, whose walls scatter every phonon, it is 0.69 W/(m K), or 93% as much. That includes 0.33 W/(m K) of tunnelling, which was calculated again with the walls' scattering added to the modes' widths. Of the heat in those grains, tunnelling aside, half is carried below 94 cm⁻¹ and nine tenths below 267, and the lowest three branches carry 41%. With tunnelling, the conductivity within such a grain is 0.58 W/(m K) along a, 0.99 along b and 0.48 along c. Tunnelling isn't calculated again for the mean values without four-phonon scattering and with one isotope of each element, but is held at 0.33 W/(m K).", "By the fitted force constants, the lowest optical mode at Γ is 45 cm⁻¹, with 47% of its kinetic energy on Ag, 26% on S (10% on S3) and 18% on Ca; and the lowest mode of the waves that double the cell, at q = (0, 1/2, 0), is 16 cm⁻¹, with 89% of its kinetic energy on Ag. Under 40 cm⁻¹ the fit can be off by tens of cm⁻¹, and can hide a weak instability. A mode can be low because its atoms are heavy, so these shares needn't show which atom is held most loosely.", "At 300 K its phonons are strongly damped. Heat then also shifts their frequencies, which is left out, and can change the value by a third or more.", "A separate calculation of its harmonic spectrum, by frozen waves, found no imaginary mode at its own wavevectors."]}, "run_times": {"this_property": ["Drawing of randomly displaced supercells: 1 s on 4 vCPUs (Intel Xeon).", "r²SCAN single point, 98 runs: from 6 s (48 atoms, 2×2×2 k-mesh) to 39 s (60 atoms, 2×2×2 k-mesh) on 16 vCPUs, summing to 21 min.", "r²SCAN single point, 24 runs (36 atoms): from 27 s (2×2×2 k-mesh) to 44 s (10 k-points) on 4 vCPUs (Intel Xeon), summing to 13 min.", "r²SCAN DFPT permittivity and Born charges with their ground state (12 atoms, 96 k-points, further k-points of its own for the field's response): 67 s on 16 vCPUs (AMD EPYC).", "phono3py and FourPhonon, phonon Boltzmann transport with three-phonon scattering and randomly sampled four-phonon processes, after a fit of force constants to given forces (12 atoms, 735 three-phonon q-points): 5.9 min on 16 vCPUs (AMD EPYC).", "Together these used 8.4 vCPU-hours."]}}